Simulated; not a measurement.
{"formula": "ErOs2", "space_group": "P6_3/mmc", "property": "Bader charges", "method": {"name": "r²SCAN, with Bader's analysis of the density", "program": "our DFT code", "known_error": "In our tests on ten compounds of lanthanides with 4f in the core, our DFT code's charge on the lanthanide was 0.03 to 0.08 e higher than VASP's, and no other element's differed by more."}, "notes": ["A Bader charge is not an oxidation state: in a salt it's usually smaller, and in an alloy it also counts how the atoms share the space.", "Our own script averages the atoms' charges, and gives any maximum of the density on a bond between two like atoms of a non-metal or metalloid to those atoms.", "Electrons between the atoms, as in an electride, count as an atom's unless the density has a maximum there.", "The values leave out spin–orbit coupling.", "The remaining notes are on the crystal's structure and ground state.", "Er is calculated as trivalent, with its 4f electrons held in the core, so their moment and levels are left out. Its PAW file is pslibrary's, regenerated with an added f projector that was set by agreement with VASP.", "The ground state's values with spin–orbit coupling are our DFT code's without it, plus the changes that VASP finds in r²SCAN, since our DFT code can't add it with our PAW files that hold 4f electrons in the core."], "structure": {"cell": {"a": 5.255, "c": 8.803}, "sites": [["Er", "4f", "1/3", "2/3", 0.0657], ["Os", "2a", 0, 0, 0], ["Os", "6h", 0.8281, 0.6562, 0.25]], "relaxed_in": "r²SCAN", "starting_structure": "a calculated one from the Materials Project"}, "values": {"mean_charges_e": {"Er": 1.59, "Os": -0.8}, "mean_basin_volumes_Å3": {"Er": 14.0, "Os": 19.3}}, "ground_state": {"method": "r²SCAN", "program": "our DFT code", "energy_above_hull_meV_per_atom": 0, "magnetic_order_without_4f_moments": "none"}, "run_times": {"this_property": ["Our DFT code, r²SCAN single point with Bader charges (12 atoms, 600 k-points): 41 s on 4 vCPUs (AMD EPYC)."]}}